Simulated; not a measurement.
{"series": "Responses to fields and strains: ZnO with n Na on cation sites and n B on cation sites, in a cell of 48 formula units, stress-free", "what_changes": "the number n", "about": "These values are gathered from the members' own records, and the series may have further members that aren't given here. A pair of members is compared in the methods that have both. The methods disagree on it if two put it in opposite orders, each by more than any stated margin, and it's otherwise too close to tell if one is within that margin. Signs are counted likewise. A percentage is null where the mean size is within the margin. Agreement between methods doesn't show that they're right.", "quantities": [{"quantity": "the wurtzite phase's static permittivity along c", "methods_and_checks": ["DFT, for one domain at 0 K, from structures that the learned potential PET-MAD proposed. Each functional has its own relaxations. Against measurements, the static permittivity of stress-free cells in r²SCAN+rVV10 had errors of +12 to +18% (2 values) in ZnO and its alloys."], "members": [{"member": "n = 0 (Zn48O48)", "r²SCAN+rVV10": 9.52, "r²SCAN": 9.65, "PBEsol": 10.86, "LDA": 10.11, "HSE06": 9.04}, {"member": "n = 2 (Zn44Na2B2O48)", "r²SCAN+rVV10": 9.49, "r²SCAN": 9.63, "PBEsol": 10.66, "LDA": 9.95, "HSE06": 9.13}, {"member": "n = 4 (Zn40Na4B4O48)", "r²SCAN+rVV10": 10.21, "r²SCAN": 10.6, "PBEsol": 11.42, "LDA": 10.72, "HSE06": 11.1}, {"member": "n = 8 (Zn32Na8B8O48)", "r²SCAN+rVV10": 9.93, "r²SCAN": 9.52, "PBEsol": 10.2, "LDA": 9.93, "HSE06": 9.71}, {"member": "n = 12 (Zn24Na12B12O48)", "r²SCAN+rVV10": 8.28, "LDA": 8.25}], "agreement": {"margin": 0.05, "all methods": {"on_each_member's_sign": {"agree": 5, "disagree": 0}, "on_each_pair's_order": {"agree": 7, "disagree": 3}}, "LDA against r²SCAN+rVV10": {"on_each_member's_sign": {"agree": 5, "disagree": 0}, "on_each_pair's_order": {"agree": 7, "disagree": 1, "too_close_to_tell": 2}, "mean_difference": 0.306, "mean_absolute_difference_as_percent_of_the_mean_size": 3.4, "mean_absolute_difference_in_changes_between_members_as_percent_of_their_mean_size": 40.7}, "r²SCAN against r²SCAN+rVV10": {"on_each_member's_sign": {"agree": 4, "disagree": 0}, "on_each_pair's_order": {"agree": 3, "disagree": 2, "too_close_to_tell": 1}, "mean_difference": 0.0625, "mean_absolute_difference_as_percent_of_the_mean_size": 2.7, "mean_absolute_difference_in_changes_between_members_as_percent_of_their_mean_size": 93.8}, "PBEsol against r²SCAN+rVV10": {"on_each_member's_sign": {"agree": 4, "disagree": 0}, "on_each_pair's_order": {"agree": 3, "disagree": 2, "too_close_to_tell": 1}, "mean_difference": 0.997, "mean_absolute_difference_as_percent_of_the_mean_size": 10.2, "mean_absolute_difference_in_changes_between_members_as_percent_of_their_mean_size": 126.5}, "HSE06 against r²SCAN+rVV10": {"on_each_member's_sign": {"agree": 4, "disagree": 0}, "on_each_pair's_order": {"agree": 5, "disagree": 0, "too_close_to_tell": 1}, "mean_difference": -0.0425, "mean_absolute_difference_as_percent_of_the_mean_size": 5.0, "mean_absolute_difference_in_changes_between_members_as_percent_of_their_mean_size": 165.4}}}, {"quantity": "the wurtzite phase's e33, in C/m²", "methods_and_checks": ["DFT, for one domain at 0 K, from structures that the learned potential PET-MAD proposed. Each functional has its own relaxations. Against measurements, the constants e of stress-free cells in r²SCAN+rVV10 had errors of +9 to +43% (3 values) in ZnO and its alloys."], "members": [{"member": "n = 0 (Zn48O48)", "r²SCAN+rVV10": 1.33, "r²SCAN": 1.26, "PBEsol": 1.25, "LDA": 1.32, "HSE06": 1.16}, {"member": "n = 2 (Zn44Na2B2O48)", "r²SCAN+rVV10": 1.26, "r²SCAN": 1.19, "PBEsol": 1.17, "LDA": 1.24, "HSE06": 1.09}, {"member": "n = 4 (Zn40Na4B4O48)", "r²SCAN+rVV10": 1.49, "r²SCAN": 1.4, "PBEsol": 1.34, "LDA": 1.52, "HSE06": 1.35}, {"member": "n = 8 (Zn32Na8B8O48)", "r²SCAN+rVV10": 1.33, "r²SCAN": 1.14, "PBEsol": 1.09, "LDA": 1.25, "HSE06": 1.15}, {"member": "n = 12 (Zn24Na12B12O48)", "r²SCAN+rVV10": 1.05, "LDA": 0.96}], "agreement": {"margin": 0.015, "all methods": {"on_each_member's_sign": {"agree": 5, "disagree": 0}, "on_each_pair's_order": {"agree": 8, "disagree": 1, "too_close_to_tell": 1}}, "LDA against r²SCAN+rVV10": {"on_each_member's_sign": {"agree": 5, "disagree": 0}, "on_each_pair's_order": {"agree": 8, "disagree": 0, "too_close_to_tell": 2}, "mean_difference": -0.034, "mean_absolute_difference_as_percent_of_the_mean_size": 3.6, "mean_absolute_difference_in_changes_between_members_as_percent_of_their_mean_size": 32.6}, "r²SCAN against r²SCAN+rVV10": {"on_each_member's_sign": {"agree": 4, "disagree": 0}, "on_each_pair's_order": {"agree": 4, "disagree": 1, "too_close_to_tell": 1}, "mean_difference": -0.105, "mean_absolute_difference_as_percent_of_the_mean_size": 7.8, "mean_absolute_difference_in_changes_between_members_as_percent_of_their_mean_size": 55.1}, "PBEsol against r²SCAN+rVV10": {"on_each_member's_sign": {"agree": 4, "disagree": 0}, "on_each_pair's_order": {"agree": 4, "disagree": 1, "too_close_to_tell": 1}, "mean_difference": -0.14, "mean_absolute_difference_as_percent_of_the_mean_size": 10.4, "mean_absolute_difference_in_changes_between_members_as_percent_of_their_mean_size": 78.3}, "HSE06 against r²SCAN+rVV10": {"on_each_member's_sign": {"agree": 4, "disagree": 0}, "on_each_pair's_order": {"agree": 5, "disagree": 0, "too_close_to_tell": 1}, "mean_difference": -0.165, "mean_absolute_difference_as_percent_of_the_mean_size": 12.2, "mean_absolute_difference_in_changes_between_members_as_percent_of_their_mean_size": 17.4}}}, {"quantity": "the wurtzite phase's d33 with its plane clamped, in pm/V", "methods_and_checks": ["DFT, for one domain at 0 K, from structures that the learned potential PET-MAD proposed. Each functional has its own relaxations. Against measurements, the constants d of stress-free cells in r²SCAN+rVV10 had errors of +71 to +122% (2 values) in ZnO and its alloys."], "members": [{"member": "n = 0 (Zn48O48)", "r²SCAN+rVV10": 5.95, "r²SCAN": 5.71, "PBEsol": 5.75, "LDA": 5.51, "HSE06": 5.3}, {"member": "n = 2 (Zn44Na2B2O48)", "r²SCAN+rVV10": 5.69, "r²SCAN": 5.44, "PBEsol": 5.48, "LDA": 5.27, "HSE06": 5.05}, {"member": "n = 4 (Zn40Na4B4O48)", "r²SCAN+rVV10": 8.49, "r²SCAN": 7.93, "PBEsol": 7.65, "LDA": 7.99, "HSE06": 7.72}, {"member": "n = 8 (Zn32Na8B8O48)", "r²SCAN+rVV10": 9.91, "r²SCAN": 8.41, "PBEsol": 8.19, "LDA": 8.65, "HSE06": 9.21}, {"member": "n = 12 (Zn24Na12B12O48)", "note": "Its own record lists a doubt. The wurtzite phase's softest strain has a modulus of 18 GPa in r²SCAN+rVV10 and 19 GPa in LDA, so the constants d that involve it are uncertain.", "r²SCAN+rVV10": 9.88, "LDA": 8.21}], "agreement": {"margin": 0.05, "all methods": {"on_each_member's_sign": {"agree": 5, "disagree": 0}, "on_each_pair's_order": {"agree": 9, "disagree": 0, "too_close_to_tell": 1}}, "LDA against r²SCAN+rVV10": {"on_each_member's_sign": {"agree": 5, "disagree": 0}, "on_each_pair's_order": {"agree": 9, "disagree": 0, "too_close_to_tell": 1}, "mean_difference": -0.858, "mean_absolute_difference_as_percent_of_the_mean_size": 10.7, "mean_absolute_difference_in_changes_between_members_as_percent_of_their_mean_size": 26.8}, "r²SCAN against r²SCAN+rVV10": {"on_each_member's_sign": {"agree": 4, "disagree": 0}, "on_each_pair's_order": {"agree": 6, "disagree": 0}, "mean_difference": -0.638, "mean_absolute_difference_as_percent_of_the_mean_size": 8.5, "mean_absolute_difference_in_changes_between_members_as_percent_of_their_mean_size": 26.9}, "PBEsol against r²SCAN+rVV10": {"on_each_member's_sign": {"agree": 4, "disagree": 0}, "on_each_pair's_order": {"agree": 6, "disagree": 0}, "mean_difference": -0.743, "mean_absolute_difference_as_percent_of_the_mean_size": 9.9, "mean_absolute_difference_in_changes_between_members_as_percent_of_their_mean_size": 34.1}, "HSE06 against r²SCAN+rVV10": {"on_each_member's_sign": {"agree": 4, "disagree": 0}, "on_each_pair's_order": {"agree": 6, "disagree": 0}, "mean_difference": -0.69, "mean_absolute_difference_as_percent_of_the_mean_size": 9.2, "mean_absolute_difference_in_changes_between_members_as_percent_of_their_mean_size": 2.9}}}, {"quantity": "the wurtzite phase's thickness coupling kt², in %", "methods_and_checks": ["DFT, for one domain at 0 K, from structures that the learned potential PET-MAD proposed. Each functional has its own relaxations. This quantity wasn't checked against measurements in ZnO."], "members": [{"member": "n = 0 (Zn48O48)", "r²SCAN+rVV10": 8.6, "r²SCAN": 7.8, "PBEsol": 6.9, "LDA": 7.5, "HSE06": 7.1}, {"member": "n = 2 (Zn44Na2B2O48)", "r²SCAN+rVV10": 7.8, "r²SCAN": 7.1, "PBEsol": 6.4, "LDA": 6.9, "HSE06": 6.4}, {"member": "n = 4 (Zn40Na4B4O48)", "r²SCAN+rVV10": 12.3, "r²SCAN": 10.6, "PBEsol": 9.2, "LDA": 11.3, "HSE06": 9.6}, {"member": "n = 8 (Zn32Na8B8O48)", "r²SCAN+rVV10": 13.0, "r²SCAN": 10.2, "PBEsol": 9.0, "LDA": 10.9, "HSE06": 11.0}, {"member": "n = 12 (Zn24Na12B12O48)", "r²SCAN+rVV10": 12.4, "LDA": 9.7}], "agreement": {"margin": 0.15, "all methods": {"on_each_member's_sign": {"agree": 5, "disagree": 0}, "on_each_pair's_order": {"agree": 8, "disagree": 1, "too_close_to_tell": 1}}, "LDA against r²SCAN+rVV10": {"on_each_member's_sign": {"agree": 5, "disagree": 0}, "on_each_pair's_order": {"agree": 8, "disagree": 1, "too_close_to_tell": 1}, "mean_difference": -1.56, "mean_absolute_difference_as_percent_of_the_mean_size": 14.4, "mean_absolute_difference_in_changes_between_members_as_percent_of_their_mean_size": 33.1}, "r²SCAN against r²SCAN+rVV10": {"on_each_member's_sign": {"agree": 4, "disagree": 0}, "on_each_pair's_order": {"agree": 5, "disagree": 1}, "mean_difference": -1.5, "mean_absolute_difference_as_percent_of_the_mean_size": 14.4, "mean_absolute_difference_in_changes_between_members_as_percent_of_their_mean_size": 37.3}, "PBEsol against r²SCAN+rVV10": {"on_each_member's_sign": {"agree": 4, "disagree": 0}, "on_each_pair's_order": {"agree": 5, "disagree": 1}, "mean_difference": -2.55, "mean_absolute_difference_as_percent_of_the_mean_size": 24.5, "mean_absolute_difference_in_changes_between_members_as_percent_of_their_mean_size": 47.7}, "HSE06 against r²SCAN+rVV10": {"on_each_member's_sign": {"agree": 4, "disagree": 0}, "on_each_pair's_order": {"agree": 6, "disagree": 0}, "mean_difference": -1.9, "mean_absolute_difference_as_percent_of_the_mean_size": 18.2, "mean_absolute_difference_in_changes_between_members_as_percent_of_their_mean_size": 22.8}}}, {"quantity": "the wurtzite phase's C33, in GPa", "methods_and_checks": ["DFT, for one domain at 0 K, from structures that the learned potential PET-MAD proposed. Each functional has its own relaxations. Against measurements, the stiffness of stress-free cells in r²SCAN+rVV10 had errors of −19 to +14% (5 values) in ZnO and its alloys."], "members": [{"member": "n = 0 (Zn48O48)", "r²SCAN+rVV10": 223.0, "r²SCAN": 221.0, "PBEsol": 217.0, "LDA": 239.0, "HSE06": 219.0}, {"member": "n = 2 (Zn44Na2B2O48)", "r²SCAN+rVV10": 221.0, "r²SCAN": 219.0, "PBEsol": 214.0, "LDA": 235.0, "HSE06": 216.0}, {"member": "n = 4 (Zn40Na4B4O48)", "r²SCAN+rVV10": 175.0, "r²SCAN": 177.0, "PBEsol": 175.0, "LDA": 190.0, "HSE06": 175.0}, {"member": "n = 8 (Zn32Na8B8O48)", "r²SCAN+rVV10": 134.0, "r²SCAN": 136.0, "PBEsol": 133.0, "LDA": 144.0, "HSE06": 125.0}, {"member": "n = 12 (Zn24Na12B12O48)", "r²SCAN+rVV10": 106.0, "LDA": 117.0}], "agreement": {"margin": 1.5, "all methods": {"on_each_member's_sign": {"agree": 5, "disagree": 0}, "on_each_pair's_order": {"agree": 10, "disagree": 0}}, "LDA against r²SCAN+rVV10": {"on_each_member's_sign": {"agree": 5, "disagree": 0}, "on_each_pair's_order": {"agree": 10, "disagree": 0}, "mean_difference": 13.2, "mean_absolute_difference_as_percent_of_the_mean_size": 7.7, "mean_absolute_difference_in_changes_between_members_as_percent_of_their_mean_size": 5.0}, "r²SCAN against r²SCAN+rVV10": {"on_each_member's_sign": {"agree": 4, "disagree": 0}, "on_each_pair's_order": {"agree": 6, "disagree": 0}, "mean_difference": 0.0, "mean_absolute_difference_as_percent_of_the_mean_size": 1.1, "mean_absolute_difference_in_changes_between_members_as_percent_of_their_mean_size": 5.1}, "PBEsol against r²SCAN+rVV10": {"on_each_member's_sign": {"agree": 4, "disagree": 0}, "on_each_pair's_order": {"agree": 6, "disagree": 0}, "mean_difference": -3.5, "mean_absolute_difference_as_percent_of_the_mean_size": 1.9, "mean_absolute_difference_in_changes_between_members_as_percent_of_their_mean_size": 8.3}, "HSE06 against r²SCAN+rVV10": {"on_each_member's_sign": {"agree": 4, "disagree": 0}, "on_each_pair's_order": {"agree": 6, "disagree": 0}, "mean_difference": -4.5, "mean_absolute_difference_as_percent_of_the_mean_size": 2.4, "mean_absolute_difference_in_changes_between_members_as_percent_of_their_mean_size": 8.9}}}]}